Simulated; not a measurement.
{"formula": "Fe2RuGa", "space_group": "F-43m", "property": "Bader charges", "method": {"name": "r²SCAN, with Bader's analysis of the density", "program": "our DFT code", "known_error": "In our tests on over 100 crystals, our DFT code's and VASP's mean charges of an element differed by 0.01 e in the median, and by about 0.3 e at most, in perchlorates, where our DFT code's match a calculation with all the electrons."}, "notes": ["Sites are numbered by element in the order of the structure's list, and are given only where an element's atoms differ by 0.05 e or more.", "A Bader charge is not an oxidation state: in a salt it's usually smaller, and in an alloy it also counts how the atoms share the space.", "Our own script averages the atoms' charges, and gives any maximum of the density on a bond between two like atoms of a non-metal or metalloid to those atoms.", "Electrons between the atoms, as in an electride, count as an atom's unless the density has a maximum there.", "The remaining notes are on the crystal's structure and ground state.", "r²SCAN puts the magnetic metals Cr, Fe and Co too low in energy beside many of their compounds, so one that has been made can seem unstable, most of all where that element is among its competing phases.", "r²SCAN can give a metal moments that are too large, or that the real one lacks, and can choose the wrong order."], "structure": {"cell": {"a": 5.893}, "sites": [["Fe", "4a", 0, 0, 0], ["Fe", "4c", 0.25, 0.25, 0.25], ["Ru", "4b", 0.5, 0.5, 0.5], ["Ga", "4d", 0.75, 0.75, 0.75]], "relaxed_in": "r²SCAN", "starting_structure": "a calculated one from the Open Quantum Materials Database"}, "values": {"mean_charges_e": {"Fe": 0.26, "Ru": -0.75, "Ga": 0.22}, "charges_of_unlike_sites_e": {"Fe1": 0.21, "Fe2": 0.32}, "mean_basin_volumes_Å3": {"Fe": 11.2, "Ru": 16.7, "Ga": 12.0}}, "ground_state": {"method": "r²SCAN", "program": "our DFT code", "energy_above_hull_meV_per_atom": 43, "magnetic_order": "ferromagnetic"}, "repeats": [{"of": "Bader's analysis", "report": ["The program critic2 divided VASP's r²SCAN density of our DFT code's structure among the atoms by Bader's method.", "Bader charges, in e, as each element's mean: Fe +0.25, Ru −0.72 and Ga +0.22.", "Where an element's atoms differ, their charges by site are: Fe1 +0.19 and Fe2 +0.31."]}], "run_times": {"this_property": ["Our DFT code, r²SCAN single point with Bader charges (4 atoms, 16×16×16 k-mesh, spin-polarised): 47 s on 4 vCPUs (AMD EPYC)."]}}